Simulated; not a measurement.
{"formula": "VSbS2", "space_group": "C2/c", "property": "electric field gradients and quadrupole couplings", "method": {"name": "r²SCAN", "program": "dft", "known_error": "In our tests on 74 crystals, none a known magnet or with a U, 83 quadrupole couplings lay typically 10% from the measured ones, but small ones can be far off, and in four salts with nearly degenerate d orbitals Fe's Mössbauer splittings were mostly 1.6 to 3 times too large."}, "notes": ["The gradients are for atoms at rest. Vzz is the tensor's principal value of largest size. A coupling is the size of eQVzz/h, for the isotope's tabulated quadrupole moment Q (Stone, IAEA, INDC(NDS)-0833, 2021).", "Spin–orbit coupling is left out, which can move the gradients at and beside Sb. In our tests it moved some heavy elements' by next to nothing, and Bi's in Bi₂Se₃ by over half.", "The gradients are those of the magnetic state, whose order, uneven filling of the orbitals or slight distortion can give a site a gradient or an asymmetry that the structure's symmetry forbids. Where it makes a site's atoms differ, the largest is given. An NQR line leaves out the hyperfine field of that order, which would split it.", "The remaining notes are on the crystal's structure and ground state.", "Without a U, r²SCAN can turn an insulating sulfide or selenide with moments into a metal, as r²SCAN did GaV₄S₈ in our tests, though most such metals had no gap in HSE06 either.", "r²SCAN can give a metal moments that are too large, or that the real one lacks, and can choose the wrong order."], "caution": "Some of these results are doubtful; see the notes after them.", "structure": {"cell": {"a": 16.488, "b": 3.354, "c": 6.075, "beta": 98.66}, "sites": [["V", "4c", 0.25, 0.25, 0], ["Sb", "4e", 0, 0.1425, 0.25], ["S", "8f", 0.1656, 0.2438, 0.2985]], "relaxed_in": "r²SCAN", "starting_structure": "a calculated one from the Alexandria database"}, "values": {"sites": {"V": {"Vzz_1e21_V_per_m2": -4.24, "asymmetry": 0.52, "isotope": "51V", "quadrupole_coupling_size_MHz": 5.33, "highest_NQR_line_MHz": 1.11}, "Sb": {"Vzz_1e21_V_per_m2": 26.3, "asymmetry": 0.07, "Vzz_axis": "towards a neighbouring S", "isotope": "121Sb", "quadrupole_coupling_size_MHz": 346, "highest_NQR_line_MHz": 104}, "S": {"Vzz_1e21_V_per_m2": 5.59, "asymmetry": 0.19, "isotope": "33S", "quadrupole_coupling_size_MHz": 9.38, "highest_NQR_line_MHz": 4.72}}}, "ground_state": {"method": "r²SCAN", "program": "dft", "energy_above_hull_meV_per_atom": 83, "magnetic_order": "antiferromagnetic"}, "notes_on_the_results": {"notes": ["By Löwdin's projections, Sb's p orbital along the axis of Vzz holds 0.74 electrons, and the two across it 1.04 each on average. These counts move charge from anions to cations, so they compare only between sites with like neighbours, and to about 0.03 electron. In our tests such counts followed large changes of a gradient, but not always those of about 10%.", "At V and S, a coarser mesh of k-points may change the gradient by up to a quarter, or by 0.04 × 10²¹ V/m² where it is small.", "The remaining notes are on the crystal's structure and ground state.", "Against the structure on which the magnetic orders were first compared, the lowest one's relaxation strains the crystal by up to 3.0% and shifts atoms by up to 0.05 Å."]}, "run_times": {"this_property": ["r²SCAN single point with electric field gradients, 2 runs (8 atoms, spin-polarised): 69 s (1,152 k-points) and 5.3 min (2,688 k-points) on 16 vCPUs.", "r²SCAN single point (8 atoms, 576 k-points, spin-polarised): 42 s on 16 vCPUs (AMD EPYC).", "Together these used 1.9 vCPU-hours."]}}